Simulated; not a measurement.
{"material": "monolayer GaSe on Zr(0001)", "family": "contacts to monolayer semiconductors", "design": {"channel": "GaSe", "contact": "Zr", "face": null}, "system": "monolayer GaSe on Zr(0001)", "channel": "GaSe", "contact": "Zr", "contact_structure": "hcp", "contact_face": "(0001)", "method": "One unstrained sheet on a slab of the contact, relaxed in r²SCAN+rVV10 by our DFT code, with 0.1 eV of Gaussian smearing, from a structure that the learned potential PET-MAD had chosen and relaxed. The free sheet's HSE06 band edges, with spin–orbit shifts from r²SCAN in VASP, are placed by the electrostatic potential at the sheet's innermost atoms. The values are the cells' weighted mean.", "check_against_measurements": {"summary": "Against published spectra of 18 monolayers on clean conductors (such as those of Bruix et al.), hole barriers were 0.20 eV off (root mean square, and 0.64 at worst), and the change from one channel to another 0.13 eV off, while three monolayer transistors' electron barriers (Xing et al. and Liu et al.) were 0.16 to 0.63 eV under the calculated ones. The change from one contact to another is much less sure: in those spectra it was 0.23 eV off, no better than predicting no change (0.20), and in devices, mostly of thicker flakes that were calculated as one sheet, it was 0.34 eV off against 0.42, a gain that rests on one laboratory's series, with only 5 of 14 large calculated changes measured at half their size or more. One more measured contact gave no result, as its relaxation didn't settle. A later comparison, with one spectrum each of MoSSe, WSSe, PtTe₂, phosphorene, arsenene and PbI₂ (such as that of Sakano et al.), was worse: their hole barriers were 0.38 eV off (0.73 for phosphorene), and a change of channel 0.41 eV, against 0.73 for predicting none. Beyond those, only the dichalcogenides of Mo and W, PtSe₂, InSe and GaSe were compared. The other properties, the metallic compounds and most of the other contacts weren't.", "properties": {"electron barrier": {"bar": "missed, with an error of 0.23 eV in a change of contact in spectra, against 0.20 for predicting no change, though it met the bar in devices and, over all the spectra, for a change of channel", "least_change_taken_as_resolved": "0.45 eV"}, "hole barrier": {"bar": "missed, with an error of 0.23 eV in a change of contact in spectra, against 0.20 for predicting no change, though it met the bar in devices and, over all the spectra, for a change of channel", "least_change_taken_as_resolved": "0.45 eV"}}, "failed": {"a barrier's change between two contacts, against spectra": "an error in a change of 0.23 eV, against a bar of 0.40 and 0.20 for predicting no change, though it beat that against devices"}}, "limits": "This is an ideal, clean and static contact to an undoped sheet, unlike a metal that is evaporated straight onto one. The free sheet's edges are moved rigidly, which leaves out the contact's screening of the gap and the mixing of their states. Barriers read from transistors can be far lower. Only pure Fe, Co and Ni have spin, and no charge density wave is looked for, though a contact's free top layer can relax into one. The sheet can shift one thin slab's work function by up to about 0.3 eV.", "caution": "Some of these results are doubtful; see the notes after them.", "definitions": "The electron barrier is the sheet's conduction edge less the Fermi level, and the hole barrier the Fermi level less its valence edge. The spacing is between the two facing planes of atoms. The work of separation parts the two without letting either relax.", "free_sheet": {"structure": "GaSe type", "lattice_A": [3.75, 3.75], "ionisation_energy_eV": 6.312, "electron_affinity_eV": 3.324}, "values": {"electron_barrier_eV": 1.682, "hole_barrier_eV": 1.306, "work_function_of_slab_underside_eV": 4.329, "vacuum_level_change_on_adding_sheet_eV": 0.813, "rigid_work_of_separation_J_per_m2": 4.457, "spacing_between_outer_planes_A": 2.209}, "cells": [{"contact_thickness": "4 planes", "contact_strains": [0.0044, 0.0044], "area_A2": 36.54, "weight": 0.5, "values": {"electron_barrier_eV": 1.682, "hole_barrier_eV": 1.306, "work_function_of_slab_underside_eV": 4.327, "vacuum_level_change_on_adding_sheet_eV": 0.819, "rigid_work_of_separation_J_per_m2": 4.431, "spacing_between_outer_planes_A": 2.208}, "largest_force_eV_per_A": 0.028, "structure_from_learned_potential": {"cell_A": [[-0.0, 6.496, 0.0], [-5.625, -3.248, 0.0], [0.0, 0.0, 29.045]], "symbols": ["Ga", "Ga", "Se", "Se", "Ga", "Ga", "Se", "Se", "Ga", "Ga", "Se", "Se", "Zr", "Zr", "Zr", "Zr", "Zr", "Zr", "Zr", "Zr", "Zr", "Zr", "Zr", "Zr", "Zr", "Zr", "Zr", "Zr"], "positions_A": [[-9.226, 3.238, 20.808], [-8.53, 2.407, 18.524], [-9.164, 5.445, 21.956], [-8.468, 4.821, 17.304], [-5.415, 3.257, 20.8], [-4.846, 2.789, 18.306], [-5.436, 5.378, 22.045], [-4.708, 4.845, 16.706], [-7.259, 6.546, 20.832], [-6.586, 6.146, 18.415], [-7.266, 8.691, 22.009], [-6.521, 8.08, 16.627], [0.016, 3.209, 14.58], [-2.819, 1.624, 14.6], [0.012, 0.009, 14.583], [-2.823, -1.614, 14.605], [-4.688, -1.624, 12.058], [-1.875, 0.0, 12.058], [-4.688, 1.624, 12.058], [-1.875, 3.248, 12.058], [0.0, 3.248, 9.424], [-2.813, 1.624, 9.424], [0.0, 0.0, 9.424], [-2.813, -1.624, 9.424], [-4.688, -1.624, 7.0], [-1.875, 0.0, 7.0], [-4.688, 1.624, 7.0], [-1.875, 3.248, 7.0]]}, "structure_after_dft": {"cell_A": [[-0.0, 6.496, 0.0], [-5.625, -3.248, 0.0], [0.0, 0.0, 29.045]], "symbols": ["Ga", "Ga", "Se", "Se", "Ga", "Ga", "Se", "Se", "Ga", "Ga", "Se", "Se", "Zr", "Zr", "Zr", "Zr", "Zr", "Zr", "Zr", "Zr", "Zr", "Zr", "Zr", "Zr", "Zr", "Zr", "Zr", "Zr"], "positions_A": [[-9.482, 3.928, 20.742], [-8.66, 2.509, 18.55], [-9.316, 6.27, 21.629], [-8.419, 4.853, 17.292], [-5.647, 4.15, 20.61], [-5.049, 2.068, 18.704], [-5.661, 6.228, 22.053], [-4.721, 4.923, 16.622], [-7.355, 7.354, 20.53], [-6.412, 5.706, 18.682], [-7.452, 9.477, 21.823], [-6.542, 8.072, 16.524], [0.005, 3.219, 14.549], [-2.781, 1.672, 14.629], [0.024, 0.027, 14.63], [-2.852, -1.61, 14.612], [-4.688, -1.624, 12.083], [-1.875, 0.0, 12.083], [-4.688, 1.624, 12.083], [-1.875, 3.248, 12.083], [0.0, 3.248, 9.445], [-2.813, 1.624, 9.445], [0.0, 0.0, 9.445], [-2.813, -1.624, 9.445], [-4.688, -1.624, 7.042], [-1.875, 0.0, 7.042], [-4.688, 1.624, 7.042], [-1.875, 3.248, 7.042]]}}, {"contact_thickness": "5 planes", "contact_strains": [0.0044, 0.0044], "area_A2": 36.54, "weight": 0.5, "values": {"electron_barrier_eV": 1.683, "hole_barrier_eV": 1.305, "work_function_of_slab_underside_eV": 4.33, "vacuum_level_change_on_adding_sheet_eV": 0.808, "rigid_work_of_separation_J_per_m2": 4.483, "spacing_between_outer_planes_A": 2.211}, "largest_force_eV_per_A": 0.032, "structure_from_learned_potential": {"cell_A": [[-0.0, 6.496, 0.0], [-5.625, -3.248, 0.0], [0.0, 0.0, 31.699]], "symbols": ["Ga", "Ga", "Se", "Se", "Ga", "Ga", "Se", "Se", "Ga", "Ga", "Se", "Se", "Zr", "Zr", "Zr", "Zr", "Zr", "Zr", "Zr", "Zr", "Zr", "Zr", "Zr", "Zr", "Zr", "Zr", "Zr", "Zr", "Zr", "Zr", "Zr", "Zr"], "positions_A": [[-8.874, 2.79, 23.467], [-8.449, 2.519, 20.965], [-8.861, 5.017, 24.554], [-8.435, 4.848, 19.906], [-5.137, 2.866, 23.442], [-4.826, 2.754, 20.892], [-5.106, 4.984, 24.699], [-4.686, 4.855, 19.353], [-6.927, 6.128, 23.486], [-6.485, 6.071, 20.969], [-6.964, 8.276, 24.682], [-6.527, 8.098, 19.272], [0.017, 3.211, 17.162], [-2.812, 1.618, 17.179], [0.02, 0.01, 17.164], [-2.815, -1.625, 17.171], [-4.688, -1.624, 14.64], [-1.875, 0.0, 14.64], [-4.688, 1.624, 14.64], [-1.875, 3.248, 14.64], [0.0, 3.248, 12.052], [-2.813, 1.624, 12.052], [0.0, 0.0, 12.052], [-2.813, -1.624, 12.052], [-4.688, -1.624, 9.43], [-1.875, 0.0, 9.43], [-4.688, 1.624, 9.43], [-1.875, 3.248, 9.43], [0.0, 3.248, 7.0], [-2.813, 1.624, 7.0], [0.0, 0.0, 7.0], [-2.813, -1.624, 7.0]]}, "structure_after_dft": {"cell_A": [[-0.0, 6.496, 0.0], [-5.625, -3.248, 0.0], [0.0, 0.0, 31.699]], "symbols": ["Ga", "Ga", "Se", "Se", "Ga", "Ga", "Se", "Se", "Ga", "Ga", "Se", "Se", "Zr", "Zr", "Zr", "Zr", "Zr", "Zr", "Zr", "Zr", "Zr", "Zr", "Zr", "Zr", "Zr", "Zr", "Zr", "Zr", "Zr", "Zr", "Zr", "Zr"], "positions_A": [[-10.177, 2.776, 23.165], [-8.375, 2.694, 21.264], [-10.254, 4.975, 24.307], [-8.418, 4.882, 19.874], [-6.551, 2.79, 23.147], [-4.474, 3.21, 21.237], [-6.472, 4.973, 24.327], [-4.619, 4.906, 19.18], [-8.351, 6.278, 23.333], [-6.647, 6.402, 21.181], [-8.357, 8.313, 24.644], [-6.623, 8.157, 19.128], [-0.008, 3.235, 17.201], [-2.803, 1.603, 17.202], [0.022, 0.048, 17.204], [-2.841, -1.602, 17.127], [-4.688, -1.624, 14.658], [-1.875, 0.0, 14.658], [-4.688, 1.624, 14.658], [-1.875, 3.248, 14.658], [0.0, 3.248, 12.099], [-2.813, 1.624, 12.099], [0.0, 0.0, 12.099], [-2.813, -1.624, 12.099], [-4.688, -1.624, 9.473], [-1.875, 0.0, 9.473], [-4.688, 1.624, 9.473], [-1.875, 3.248, 9.473], [0.0, 3.248, 7.074], [-2.813, 1.624, 7.074], [0.0, 0.0, 7.074], [-2.813, -1.624, 7.074]]}}], "notes_on_the_results": {"notes": ["in the first cell, the atoms of the sheet's lowest plane lie from 1.92 to 2.69 Å over the contact's top plane, and the barriers are means over places that differ by up to 0.03 eV", "in the second cell, the atoms of the sheet's lowest plane lie from 1.94 to 2.69 Å over the contact's top plane, and the barriers are means over places that differ by up to 0.02 eV", "a bond in the sheet has changed by over 10%, so the barriers only say where the free sheet's edges would lie"]}, "run_times": ["starting structure from the learned potential PET-MAD, 2 runs (28 to 32 atoms): 34 s each on 16 vCPUs (AMD EPYC).", "r²SCAN+rVV10 relaxation in our DFT code, 3 runs (28 to 32 atoms): 96 to 966 s each on 16 vCPUs (AMD EPYC).", "r²SCAN+rVV10 single point in our DFT code, 2 runs (28 to 32 atoms): 82 to 88 s each on 16 vCPUs (AMD EPYC).", "r²SCAN+rVV10 single points on the whole and its two parts in our DFT code, 2 runs (28 to 32 atoms): 70 to 125 s each on 16 vCPUs (AMD EPYC)."]}